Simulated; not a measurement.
{"formula": "C18H12ClN2O2Rh", "space_group": "P-1", "property": "spin–orbit splittings at the band edges", "method": {"name": "r²SCAN with spin–orbit coupling", "program": "dft", "known_error": "In our tests on 11 semiconductors with no atom heavier than tellurium, r²SCAN's split-off energies were typically 5% under the measured ones (in Carrier and Wei, arXiv:cond-mat/0403409), while its gaps are usually too narrow, and its spin splittings have had only one test against measurement (Sakano et al., arXiv:1205.3005)."}, "notes": ["The bands, and so the gap, were made self-consistent with spin–orbit coupling, with no atom moved.", "The crystal has an inversion, which with time reversal keeps every level twofold, so no band's spins are split.", "Coordinates of k are in the reciprocal axes of the conventional cell.", "The remaining notes are on the crystal's structure and ground state.", "In a crystal of molecules, the gap in r²SCAN+rVV10 was typically 35 to 45% narrower than by G₀W₀ in our tests."], "structure": {"cell": {"a": 6.89, "b": 9.082, "c": 13.867, "alpha": 94.87, "beta": 103.58, "gamma": 105.42}, "sites": [["N", "2i", 0.209, 0.0984, 0.1836], ["N", "2i", 0.2421, 0.2675, 0.0848], ["H", "2i", 0.1566, 0.8127, 0.3194], ["H", "2i", 0.1575, 0.0887, 0.3251], ["H", "2i", 0.189, 0.671, 0.1652], ["H", "2i", 0.1349, 0.4568, 0.0578], ["H", "2i", 0.2428, 0.8106, 0.0208], ["H", "2i", 0.243, 0.3895, 0.9648], ["H", "2i", 0.2861, 0.8112, 0.5671], ["H", "2i", 0.2873, 0.8503, 0.746], ["H", "2i", 0.3047, 0.029, 0.4707], ["H", "2i", 0.3158, 0.2861, 0.5523], ["H", "2i", 0.3173, 0.3266, 0.7312], ["H", "2i", 0.4116, 0.4949, 0.0824], ["Rh", "2i", 0.15, 0.3966, 0.2775], ["C", "2i", 0.0791, 0.5252, 0.3694], ["C", "2i", 0.1786, 0.8718, 0.2566], ["C", "2i", 0.1817, 0.022, 0.2629], ["C", "2i", 0.1977, 0.7922, 0.1684], ["C", "2i", 0.2273, 0.8676, 0.0893], ["C", "2i", 0.2077, 0.2471, 0.1748], ["C", "2i", 0.2378, 0.0249, 0.0975], ["C", "2i", 0.2621, 0.1356, 0.0344], ["C", "2i", 0.2597, 0.4119, 0.045], ["C", "2i", 0.2861, 0.1232, 0.9378], ["C", "2i", 0.2936, 0.9239, 0.6029], ["C", "2i", 0.2944, 0.9452, 0.7032], ["C", "2i", 0.3027, 0.0465, 0.5486], ["C", "2i", 0.2987, 0.1108, 0.8517], ["C", "2i", 0.3038, 0.0911, 0.7505], ["C", "2i", 0.3119, 0.1912, 0.5949], ["C", "2i", 0.3127, 0.2144, 0.6952], ["C", "2i", 0.3999, 0.4061, 0.3621], ["O", "2i", 0.0301, 0.6021, 0.4227], ["O", "2i", 0.4405, 0.5883, 0.5859], ["Cl", "2i", 0.1694, 0.6131, 0.8404]], "relaxed_in": "r²SCAN+rVV10", "starting_structure": "a measured one from the Crystallography Open Database"}, "values": {"r²SCAN_gap_without_the_coupling_eV": 2.12, "r²SCAN_gap_with_the_coupling_eV": 2.12, "valence_top_at": "near k = (0.26, −0.58, 0.1)", "conduction_bottom_at": "Γ", "valence_spin_splitting_meV": 0, "valence_spin_splitting_coefficient_α_eV_Å": 0, "conduction_spin_splitting_meV": 0, "conduction_spin_splitting_coefficient_α_eV_Å": 0}, "ground_state": {"method": "r²SCAN+rVV10", "program": "dft", "energy_above_hull_meV_per_atom": 297, "magnetic_order": "none"}, "notes_on_the_results": {"notes": ["Without the coupling, neither edge is a threefold level that lies clear of the other bands, so no split-off energy is given.", "The remaining notes are on the crystal's structure and ground state.", "Its volume ends 7% smaller than in the measured structure from which it began. The calculation leaves out thermal and zero-point expansion."]}, "run_times": {"this_property": ["r²SCAN single point, 2 runs (72 atoms): 14 s (18 k-points) and 59 s (56 k-points) on 16 vCPUs (Intel Xeon).", "r²SCAN single point with band energies, 2 runs (72 atoms, 18 k-points): 22 s (bands at 22 k-points) and 51 s (bands at 59 k-points) on 16 vCPUs (Intel Xeon).", "r²SCAN+SOC single point with band energies (72 atoms, 18 k-points, with a search for the band edges over many further k-points): 70 s on 16 vCPUs (Intel Xeon).", "Together these used 58 vCPU-minutes."]}}